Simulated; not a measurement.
{"formula": "ZnFe2O4", "space_group": "Fd-3m", "property": "relaxed structure and ground state", "method": {"name": "rVV10", "program": "VASP 6.6.1", "in_general": "The crystal is relaxed with density functional theory in VASP, a plane-wave PAW code, using rVV10, a nonlocal van der Waals functional, with spin. DFT starts from a learned potential's guess (PET-MAD or PET-OMat) where that lies near the starting structure, and from the starting structure too where the guess goes far. A few collinear magnetic orders are tried wherever a moment survives, and the relaxation keeps the starting symmetry unless such an order lowers it. All this is at 0 K, for perfectly ordered crystals, without zero-point energy, spin–orbit coupling or a Hubbard U. VASP gives the energies, forces and stresses, and our own optimiser moves the atoms and the cell, with the stress corrected for the finite cutoff.", "caveats": ["This functional's exchange is a GGA's, which makes a magnetic insulator's gap far too narrow, or closes it. In our test rev-vdW-DF2 gave NiCl₂ 1.0 eV, where HSE06 gave 4.2.", "The ground state's runs didn't search the filling of the open d or f shell, so a state of lower energy, perhaps with a gap, may have been missed."]}, "notes": ["This functional's exchange is a GGA's, which makes a magnetic insulator's gap far too narrow, or closes it. In our test rev-vdW-DF2 gave NiCl₂ 1.0 eV, where HSE06 gave 4.2."], "structure": {"origin_choice": 2, "cell": {"a": 8.233}, "sites": [["Zn", "8a", 0.125, 0.125, 0.125], ["Fe", "16d", 0.5, 0.5, 0.5], ["O", "32e", 0.2632, 0.2632, 0.2632]], "relaxed_in": "rVV10", "starting_structure": "a measured one from the Crystallography Open Database", "before_relaxation": {"space_group": "Fd-3m", "origin_choice": 2, "cell": {"a": 8.441}, "sites": [["Zn", "8a", 0.125, 0.125, 0.125], ["Fe", "16d", 0.5, 0.5, 0.5], ["O", "32e", 0.2605, 0.2605, 0.2605]]}}, "values": {"volume_Å3_per_atom": 9.96, "density_g_per_cm3": 5.74, "formation_energy_eV_per_atom": -1.477, "band_gap_eV": 0.0, "magnetic_order": "ferromagnetic", "net_spin_moment_μB_per_formula_unit": 2.0, "largest_atomic_spin_moment_μB": 0.91}, "measured": ["Measured at an unlisted temperature: a = 8.441 Å (Levy et al., Physics and Chemistry of Minerals, 2000; COD 9006893). The relaxed volume is 7.2% smaller. In the measured cell, the relaxed fractional coordinates put every atom within 0.04 Å of its measured place."], "notes_on_the_results": {"notes": ["Relaxed ZnFe₂O₄: space group Fd-3m, 14 atoms in the primitive cell, 9.96 Å³ per atom, 5.74 g/cm³", "Neighbours: Zn has 4 O at 1.97 Å [ZnO₄ tetrahedron]. Fe has 6 O at 1.96 Å [FeO₆ octahedron, angles 83 to 97°]. O has 3 Fe at 1.96 Å and 1 Zn at 1.97 Å. The shortest Fe–Fe distance is 2.91 Å, Zn–Fe 3.41 Å and Zn–Zn 3.56 Å.", "Formation energy: −1.477 eV per atom, from hcp Zn (space group P6_3/mmc), ferromagnetic bcc Fe (space group Im-3m) and O₂ molecules.", "Magnetism: ferromagnetic, with a net moment of 2.00 μB per formula unit (μ₀M = 0.334 T). The moments within atomic spheres, whose radii are about 0.4 of each atom's shortest bond and so grow with it, are Fe 0.89 μB.", "This is the lowest state found from 18 collinear starts. On one structure close to the final one, rougher runs with fewer k-points give the states these energies in meV per Fe, by the share of Fe–Fe pairs that are opposed: parallel, 0; 1/3 at 2.91 Å and 2/3 at 5.04 Å, +30; 2/3 at 2.91 Å and 2/3 at 5.04 Å, +51; 2/3 at 2.91 Å and 1/3 at 5.04 Å, +61. With each relaxed and with the full k-points, the best other state lies 20 meV per Fe higher.", "The Fe ions lie on a symmetry axis with their d level partly filled. Uniform strains that split it led to no clearly lower state, but no run started from a Jahn–Teller distortion that alternates from ion to ion. So rVV10 could have missed a gap that needs such a distortion, or an order of the orbitals or charges.", "This order strains the crystal by up to 0.6%, which is averaged out in the structure above.", "Band gap (rVV10): none, so it is a metal. The density of states at the Fermi level, averaged over about 0.1 eV, is 0.70 per eV per atom. Its spin polarisation is 100%, in favour of the minority spin. It is a half-metal: the majority spin has a gap of 0.96 eV, with the Fermi level 0.68 eV above the gap's lower edge."]}, "run_times": {"this_calculation": ["VASP, rVV10 single point, 22 runs (14 atoms): from 33 s (5×5×5 k-mesh, light settings) to 32 min (5×5×5 k-mesh, spin-polarised, light settings) on 16 vCPUs, summing to 99 min.", "VASP, rVV10 single point, 8 runs (28 atoms, spin-polarised): from 2.4 min (54 k-points, light settings) to 45 min (64 k-points, light settings) on 32 vCPUs, summing to 1.8 h.", "The learned potential PET-OMat, finite-difference Hessian to precondition DFT's relaxation, 8 runs: from 9 s (14 atoms) to 13 s (28 atoms) on 4 vCPUs, summing to 92 s.", "VASP, rVV10 relaxation, 5 runs (14 atoms): from 4.4 min (5×5×5 k-mesh, spin-polarised, 3 steps) to 34 min (5×5×5 k-mesh, spin-polarised, 15 steps) on 16 vCPUs (AMD EPYC), summing to 75 min.", "VASP, rVV10 relaxation, 3 runs (28 atoms, spin-polarised): from 12 min (36 k-points, 4 steps) to 24 min (72 k-points, 6 steps) on 32 vCPUs, summing to 55 min.", "VASP, rVV10 single point with band energies (14 atoms, 7×7×7 k-mesh, bands at 148 k-points, spin-polarised): 14 min on 16 vCPUs (AMD EPYC).", "Together these used 137 vCPU-hours."]}}